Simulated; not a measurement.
{"material": "amorphous In₄₂Sn₂₇Ge₁₈Si₁₃ oxide", "nominal_atomic_percent": {"Ge": 6.45, "In": 15.05, "O": 64.16, "Si": 4.66, "Sn": 9.68}, "how_its_cells_were_made": "The learned potential PET-MAD-S 1.6 cooled 6 melts of about 101 atoms (starting temperature 3300 to 3700 K) at 73 to 82 K/ps, with its pressure corrected to DFT's, to 45% of their starting temperature, and then to 300 K in a few ps. VASP, in r²SCAN+rVV10 without spin, then relaxed each glass's atoms and volume at 0 K. Springs kept the hot anions from pairing. So fast a quench leaves more disorder than a real glass has, and the composition may really crystallise or unmix.", "cell": "Number 4 of 6. One cell's values scatter about the glass's.", "atoms_in_the_cell": {"Ge": 6, "In": 14, "O": 63, "Si": 5, "Sn": 10}, "structure": {"method": "A learned potential's quench, last relaxed in r²SCAN+rVV10 by our DFT code.", "cubic_cell_side_angstrom": 10.668, "positions_angstrom": {"Ge": [[3.22, 2.53, 2.12], [4.17, 0.12, 10.43], [1.25, 6.53, 3.6], [1.75, 9.63, 3.1], [8.95, 0.18, 1.92], [7.45, 2.67, 1.22]], "In": [[10.28, 9.61, 5.24], [4.43, 2.87, 5.07], [8.9, 5.8, 2.92], [4.3, 7.91, 0.48], [5.49, 0.03, 2.84], [1.73, 2.02, 9.85], [4.52, 1.66, 7.97], [7.29, 0.3, 9.4], [8.51, 3.15, 5.38], [5.92, 8.1, 8.18], [5.69, 5.23, 0.79], [2.25, 8.99, 8.36], [2.15, 5.26, 0.65], [9.22, 6.55, 6.23]], "O": [[4.58, 6.59, 2.14], [0.23, 5.12, 2.84], [1.77, 6.97, 1.87], [3.46, 4.21, 1.92], [1.67, 9.45, 6.47], [5.43, 7.19, 4.59], [7.87, 2.24, 10.19], [2.48, 8.2, 10.22], [1.62, 2.43, 2.93], [2.36, 3.35, 5.44], [2.61, 5.6, 7.63], [7.82, 4.84, 7.08], [0.61, 6.24, 10.19], [10.48, 5.63, 7.7], [9.79, 8.48, 6.96], [1.01, 3.53, 0.45], [3.43, 9.43, 3.69], [1.28, 0.18, 4.3], [0.87, 8.29, 3.9], [10.53, 3.52, 6.01], [5.94, 3.36, 1.56], [6.74, 8.98, 2.65], [9.09, 7.27, 9.13], [7.37, 1.13, 2.15], [4.99, 9.35, 9.66], [9.3, 0.04, 8.43], [9.81, 2.37, 3.82], [7.88, 5.0, 4.64], [6.27, 0.53, 7.39], [8.88, 7.49, 4.32], [4.33, 9.94, 1.31], [1.26, 9.8, 1.47], [9.42, 9.98, 3.28], [9.58, 7.54, 1.37], [0.14, 9.04, 9.39], [8.25, 9.91, 0.52], [7.98, 10.08, 5.55], [9.12, 4.73, 9.81], [3.91, 5.76, 10.27], [5.44, 1.24, 9.9], [2.89, 6.24, 4.22], [7.19, 7.42, 6.37], [7.24, 6.26, 1.89], [5.62, 10.15, 4.95], [3.13, 1.5, 0.71], [6.23, 7.26, 10.42], [8.51, 2.3, 7.49], [5.27, 6.23, 7.55], [0.33, 2.16, 8.46], [5.17, 3.61, 6.91], [4.31, 1.75, 3.28], [7.67, 9.07, 8.71], [6.02, 4.3, 9.48], [0.49, 6.15, 5.23], [8.69, 3.8, 1.8], [2.89, 0.3, 9.14], [3.71, 1.1, 6.12], [3.27, 3.08, 8.86], [5.04, 4.8, 4.38], [10.0, 1.34, 1.14], [4.16, 8.83, 7.2], [6.77, 1.9, 5.13], [10.37, 0.91, 6.19]], "Si": [[6.73, 0.43, 5.83], [10.01, 5.94, 9.24], [9.36, 8.88, 8.51], [9.88, 1.36, 7.68], [4.42, 6.22, 3.7]], "Sn": [[7.79, 3.76, 8.77], [10.55, 3.07, 2.03], [0.86, 2.09, 4.88], [7.67, 7.99, 0.97], [3.47, 9.84, 5.66], [0.65, 8.12, 0.49], [7.12, 8.44, 4.56], [4.24, 4.79, 8.47], [6.26, 5.56, 5.93], [1.3, 4.81, 6.49]]}}, "density": {"method": "The volume that VASP's r²SCAN+rVV10 gave after the learned potential's quench.", "known_error": "It was 4% from the measured density (root mean square) in 45 oxide glasses and dense films.", "g_per_cm3": 5.99}, "thermal_conductivity": {"method": "Calculated by the harmonic theory of Allen and Feldman, in r²SCAN+rVV10 without spin, by our plane-wave PAW DFT code. That relaxed the cell's atoms again at its volume, to 0.003 eV/Å, and found its force constants by perturbation theory, at 500 eV and Γ. They were interpolated to 4×4×4 wavevectors, with the long-ranged forces of the Born charges. A mode's diffusivity sums its couplings to the others by the heat flux, and we gave that sum's delta function a Gaussian's standard deviation of 1.2 meV, which is four spacings of the lower half of the modes. The modes have Bose–Einstein statistics, and the structure is frozen at every temperature. Anharmonicity, the long free paths of sound waves, any electrons' heat and a film's interfaces are left out.", "known_error": "It usually reads low, and it failed its check on films. For about 55 bulk oxide glasses at room temperature, it gave a median 0.8 of the measured value, and 0.65 to 1.1 for eight in ten. About a quarter of those were measured as diffusivities, which we multiplied by our own heat capacities. For 19 oxide and nitride films the median was 0.8 too, but that range was 0.5 to 1.6, and it predicted the changes between one laboratory's films no better than assuming none. In–Zn and In–Ga–Zn oxides read 0.45 to 0.75, and no oxide of Hf or Zr could be checked. Other temperatures are nearly unchecked, and the cold values can be much lower still, as Si₃N₄'s was at 100 K.", "at_300_k_w_per_m_k": 0.733, "along_x_y_and_z_at_300_k_w_per_m_k": [0.725, 0.761, 0.713], "by_temperature_w_per_m_k": {"100 K": 0.412, "150 K": 0.543, "200 K": 0.63, "250 K": 0.691, "300 K": 0.733, "400 K": 0.786, "500 K": 0.815, "600 K": 0.833}}, "dielectric_response": {"method": "Perturbation theory in r²SCAN+rVV10 by our DFT code, on a shifted 2×2×2 mesh, with the ions' part from the harmonic modes at Γ. One soft mode can dominate that part in a cell.", "known_error": "These weren't themselves checked against measurements. In 356 oxide cells both constants were a median 2% above those of a method in VASP, whose static constant erred by about 25% against measured oxides. That one was 1.6 to 1.8 times too high for five of nine films with much La or Zr, and only 0.4 to 0.6 of the four highest measured constants, those of Nb₂O₅, SrTa₂O₆, LaLuO₃ and a bismuth borate.", "electronic_dielectric_constant": 3.89, "static_dielectric_constant": 13.7, "mean_born_charges_e": {"Ge": 3.53, "In": 3.4, "O": -2.0, "Si": 3.5, "Sn": 3.99}}, "run_times": ["r²SCAN+rVV10 relaxation, perturbation theory with a field and Allen–Feldman sums in our DFT code (98 atoms): 556 s on 16 vCPUs (AMD EPYC)."]}